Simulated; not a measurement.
{"formula": "TiRh5Si", "space_group": "P4/mmm", "property": "optical response and colour of a metal", "method": {"name": "r²SCAN", "program": "dft", "known_error": "In our tests on 21 metals, its reflectance near 633 nm missed the measured one by 4 percentage points in the median, but by 19 to 28 in copper, TiN and AuAl₂, and in an earlier test by 38 in VN."}, "notes": ["The spectrum is that of independent particles, without local fields or spin–orbit coupling. The free electrons' damping isn't calculated, but taken as 0.1 eV. The transitions between bands are smeared by 0.1 eV, and their lifetimes, which would smooth peaks and dips, are left out.", "A reflectance is a flat surface's at normal incidence, and the colour is that of its mirror reflection in daylight. They and ε are means over polarisations. The film is free-standing and has that mean ε, and the sunlight is AM1.5G. The sphere is far smaller than the wavelength, and a value for a range is a mean over photon energy. The dip is the lowest clear local minimum from 390 to 750 nm, and its place is only rough.", "The lowest plasmon is taken as the first energy at which ε₁ rises through zero with an ε₂ under 2, or under 5 if that zero is sharp. The strongest peak of energy loss can lie far higher. Over 8 eV ε₁ often grazes zero, so the plasmon can be many eV wide, and another zero could have counted. Its energy hasn't been tested against measurement."], "values": {"unscreened_plasma_energy_of_free_electrons_eV": 4.87, "least_unscreened_plasma_energy_over_polarisations_eV": 4.59, "polarisation_of_plasmon_and_onset": "none, as they are those of the mean ε", "lowest_plasmon_eV": 22.19, "interband_onset_eV": null, "reflectance_percent": {"450 nm": 66, "550 nm": 55, "633 nm": 53, "650 nm": 54}, "permittivity_at_633_nm": {"ε1": 6.8, "ε2": 24}, "dip_in_reflectance": {"wavelength_nm": 600, "reflectance_percent": 53}, "interband_ε2": {"0.5 eV": 77, "0.75 eV": 50, "1 eV": 40, "1.25 eV": 38, "1.5 eV": 29, "2 eV": 24, "3 eV": 26, "5 eV": 7.3}, "colour_CIELAB": {"L*": 79, "a*": 0, "b*": -9, "C*": 9}, "sunlight_absorbed_by_an_opaque_piece_percent": 37, "daylight_through_a_10_nm_film_percent": 14, "width_of_hyperbolic_range_eV": 0.0, "absorption_of_a_small_sphere_in_water_um2_per_um3": {"400 to 700 nm": 7.9, "700 to 1350 nm": 4.4}, "mean_interband_ε2_from_800_to_2500_nm": 45}, "structure": {"cell": {"a": 3.926, "c": 6.45}, "sites": [["Ti", "1a", 0, 0, 0], ["Rh", "1c", 0.5, 0.5, 0], ["Rh", "4i", 0, 0.5, 0.2853], ["Si", "1d", 0.5, 0.5, 0.5]], "relaxed_in": "r²SCAN", "starting_structure": "a calculated one from the Alexandria database"}, "ground_state": {"method": "r²SCAN", "program": "dft", "energy_above_hull_meV_per_atom": 70, "magnetic_order": "none"}, "notes_on_the_results": {"notes": ["The free electrons' plasma energy is 4.87 eV (5.0 across c and 4.6 along c). The mean ε₁ first rises through zero at 1.60 eV, but with an ε₂ of 26 that is too damped to count as a plasmon. The lowest zero that is sharp, or has little loss, is the plasmon at 22.19 eV.", "Up to 8 eV, the mean ε₂ of the transitions between bands has a local peak of 44 at 2.6 eV. It is already over 1 at 0.3 eV, the lowest energy that is looked at, so no onset is given. A clear window, in which it stays under 1 just above the plasmon, is looked for only where the plasmon lies under 5 eV.", "Between 0.5 and 5 eV, a small sphere of it in water absorbs with its most prominent peak at 1.92 eV, where its cross-section for each volume is 7.5 μm² per μm³ and ε is 2.8 + 22i for the polarisation that absorbs most. By 5 eV that cross-section has risen further, to 70. The sphere's plasmon needs ε₁ near −3.5 and a small ε₂.", "From 0.90 eV to 1.20 eV, ε₁ is negative for one polarisation and positive for another, and that is the widest of several such stretches. But to count as hyperbolic it has to be larger in size than ε₂ in both, and no such range is 0.05 eV wide. Within that stretch it comes nearest at 1.04 eV, where ε is 4.2 + 46i across c and −20 + 36i along c."]}, "run_times": {"this_property": ["r²SCAN single point with independent-particle optics (7 atoms, 576 k-points, 114 bands, k·p interpolation between the k-points): 69 s on 4 vCPUs (AMD EPYC)."]}}